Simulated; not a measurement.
{"formula": "Cs2PO3F", "space_group": "Pnma", "property": "phonon spectrum", "method": {"name": "harmonic phonons by finite displacements in r²SCAN", "program": "The DFT code for the forces and phonopy 4.13 for the interpolation, with our own scripts for the force constants and sums", "known_error": "In our tests of r²SCAN on insulators without moments, the highest optical frequency at Γ, without any longitudinal shift, was typically 1.3% from the measured one (91 crystals) and the entropy at 298 K 1.2% (62), with nine in ten within about 6 and 4%, but one soft polar mode was 30% too low."}, "notes": ["The force constants are from frozen waves at 8 distinct wavevectors, on a superlattice that is at least 12 Å across.", "The LO–TO splitting is from Born charges and ε∞ found by perturbation theory with r²SCAN.", "The optical frequencies at Γ are without the shift of the longitudinal modes.", "The sums over the modes are given whether or not the crystal survives to each temperature, and leave out anharmonicity and thermal expansion.", "An instability between the calculated wavevectors could be missed, as could a weak one to a uniform strain.", "The Debye temperature is that of a Debye spectrum with the same mean frequency, and can lie far from the usual one, which rests on the sound waves.", "The dispersion's lines are in the reciprocal axes of the conventional cell, and run from Γ up to the wave that doubles the primitive cell. A point with * is interpolated, which is least sure for the lowest branches, and can make a real mode imaginary. At ζ = 0 the longitudinal modes have their shift for that direction.", "Wavevectors q are in the reciprocal axes of the conventional cell.", "The remaining notes are on the crystal's structure and ground state.", "The gap in r²SCAN is typically 20 to 30% too narrow, by our tests."], "values": {"has_imaginary_modes": false, "highest_frequency_cm-1": 1200, "optical_frequencies_at_gamma_cm-1": [32, 35, 39, 45, 47, 50, 51, 52, 52, 53, 54, 57, 57, 60, 61, 64, 67, 68, 73, 73, 74, 76, 79, 83, 86, 86, 87, 88, 91, 92, 94, 95, 98, 101, 102, 104, 104, 106, 106, 108, 108, 110, 117, 124, 135, 356, 357, 358, 358, 360, 360, 361, 366, 507, 508, 508, 509, 516, 518, 518, 518, 520, 521, 526, 527, 653, 662, 667, 679, 991, 992, 994, 997, 1146, 1147, 1152, 1152, 1152, 1153, 1154, 1188], "highest_longitudinal_frequency_at_gamma_cm-1": 1200, "frequencies_at_zone_boundary_cm-1": {"q = (0, 0, 1/2)": [23, 23, 23, 23, 40, 40, 45, 45, 50, 50, 52, 52, 54, 54, 56, 56, 61, 61, 61, 61, 67, 67, 73, 73, 79, 79, 85, 85, 89, 89, 91, 91, 93, 93, 94, 94, 104, 104, 105, 105, 108, 108, 108, 108, 117, 117, 149, 149, 357, 357, 358, 358, 360, 360, 362, 362, 507, 507, 509, 509, 518, 518, 520, 520, 522, 522, 528, 528, 657, 657, 674, 674, 991, 991, 995, 995, 1150, 1150, 1152, 1152, 1153, 1153, 1191, 1191], "q = (1/2, 0, 0)": [24, 24, 31, 31, 43, 43, 50, 50, 51, 51, 51, 51, 56, 56, 60, 60, 61, 61, 65, 65, 68, 68, 75, 75, 77, 77, 78, 78, 85, 85, 87, 87, 95, 95, 97, 97, 105, 105, 105, 105, 106, 106, 108, 108, 125, 125, 142, 142, 357, 357, 359, 359, 359, 359, 363, 363, 507, 507, 510, 510, 517, 517, 519, 519, 520, 520, 525, 525, 673, 673, 693, 693, 993, 993, 997, 997, 1146, 1146, 1152, 1152, 1152, 1152, 1168, 1168], "q = (0, 1/2, 0)": [28, 28, 38, 38, 48, 48, 48, 48, 51, 51, 52, 52, 53, 53, 55, 55, 65, 65, 68, 68, 73, 73, 74, 74, 79, 79, 85, 85, 90, 90, 92, 92, 99, 99, 100, 100, 102, 102, 104, 104, 110, 110, 111, 111, 120, 120, 131, 131, 356, 356, 358, 358, 362, 362, 368, 368, 507, 507, 508, 508, 517, 517, 519, 519, 528, 528, 529, 529, 659, 659, 667, 667, 992, 992, 993, 993, 1147, 1147, 1148, 1148, 1158, 1158, 1193, 1193], "q = (0, 1/2, 1/2)": [28, 28, 43, 43, 45, 45, 47, 47, 50, 50, 51, 51, 54, 54, 54, 54, 58, 58, 72, 72, 73, 73, 73, 73, 84, 84, 84, 84, 87, 87, 94, 94, 99, 99, 99, 99, 102, 102, 103, 103, 108, 108, 112, 112, 122, 122, 132, 132, 357, 357, 357, 357, 363, 363, 367, 367, 507, 507, 508, 508, 517, 517, 520, 520, 528, 528, 529, 529, 660, 660, 666, 666, 993, 993, 993, 993, 1145, 1145, 1146, 1146, 1159, 1159, 1195, 1195], "q = (1/2, 0, 1/2)": [29, 29, 35, 35, 37, 37, 41, 41, 55, 55, 56, 56, 58, 58, 59, 59, 61, 61, 66, 66, 67, 67, 71, 71, 75, 75, 77, 77, 87, 87, 92, 92, 92, 92, 93, 93, 106, 106, 106, 106, 107, 107, 107, 107, 133, 133, 135, 135, 359, 359, 359, 359, 359, 359, 362, 362, 507, 507, 508, 508, 519, 519, 519, 519, 521, 521, 523, 523, 677, 677, 683, 683, 994, 994, 995, 995, 1152, 1152, 1152, 1152, 1159, 1159, 1163, 1163], "q = (1/2, 1/2, 0)": [43, 43, 43, 43, 49, 49, 49, 49, 52, 52, 52, 52, 56, 56, 56, 56, 60, 60, 60, 60, 76, 76, 76, 76, 83, 83, 83, 83, 92, 92, 92, 92, 100, 100, 100, 100, 102, 102, 102, 102, 111, 111, 111, 111, 125, 125, 125, 125, 358, 358, 358, 358, 365, 365, 365, 365, 506, 506, 506, 506, 518, 518, 518, 518, 527, 527, 527, 527, 671, 671, 671, 671, 993, 993, 993, 993, 1148, 1148, 1148, 1148, 1172, 1172, 1172, 1172], "q = (1/2, 1/2, 1/2)": [45, 45, 45, 45, 48, 48, 48, 48, 51, 51, 51, 51, 54, 54, 54, 54, 61, 61, 61, 61, 74, 74, 74, 74, 84, 84, 84, 84, 92, 92, 92, 92, 99, 99, 99, 99, 102, 102, 102, 102, 111, 111, 111, 111, 127, 127, 127, 127, 358, 358, 358, 358, 365, 365, 365, 365, 506, 506, 506, 506, 518, 518, 518, 518, 526, 526, 526, 526, 671, 671, 671, 671, 993, 993, 993, 993, 1146, 1146, 1146, 1146, 1174, 1174, 1174, 1174]}, "dispersion_cm-1": {"(ζ, 0, 0)": {"ζ = 0": [0, 0, 0, 32, 35, 39, 45, 47, 50, 51, 52, 52, 53, 54, 57, 57, 60, 62, 64, 67, 68, 73, 73, 74, 76, 79, 83, 86, 86, 87, 88, 91, 92, 94, 95, 98, 101, 102, 104, 106, 106, 108, 108, 110, 117, 124, 134, 156, 356, 357, 358, 358, 360, 360, 361, 366, 508, 508, 509, 511, 516, 518, 518, 518, 520, 521, 526, 527, 662, 667, 679, 702, 991, 994, 997, 999, 1146, 1147, 1152, 1152, 1152, 1153, 1154, 1188], "ζ = 1/4*": [13, 16, 30, 31, 39, 41, 45, 46, 47, 50, 51, 52, 52, 57, 58, 58, 61, 64, 65, 66, 70, 71, 73, 75, 76, 79, 79, 81, 86, 86, 87, 88, 94, 95, 96, 98, 103, 104, 104, 105, 106, 107, 108, 109, 119, 131, 131, 152, 356, 358, 358, 359, 359, 360, 360, 365, 507, 508, 509, 511, 517, 518, 519, 519, 520, 520, 526, 526, 667, 670, 684, 700, 992, 994, 997, 998, 1146, 1147, 1152, 1152, 1152, 1153, 1158, 1182], "ζ = 1/2": [24, 24, 31, 31, 43, 43, 50, 50, 51, 51, 51, 51, 56, 56, 60, 60, 61, 61, 65, 65, 68, 68, 75, 75, 77, 77, 78, 78, 85, 85, 87, 87, 95, 95, 97, 97, 105, 105, 105, 105, 106, 106, 108, 108, 125, 125, 142, 142, 357, 357, 359, 359, 359, 359, 363, 363, 507, 507, 510, 510, 517, 517, 519, 519, 520, 520, 525, 525, 673, 673, 693, 693, 993, 993, 997, 997, 1146, 1146, 1152, 1152, 1152, 1152, 1168, 1168]}, "(0, ζ, 0)": {"ζ = 0": [0, 0, 0, 32, 35, 39, 45, 47, 50, 51, 52, 52, 53, 54, 57, 57, 60, 61, 64, 67, 68, 73, 74, 75, 76, 79, 83, 86, 86, 87, 88, 91, 92, 94, 95, 98, 101, 102, 104, 104, 106, 108, 108, 110, 117, 124, 135, 159, 356, 357, 358, 358, 360, 360, 361, 366, 507, 508, 508, 509, 516, 518, 518, 520, 521, 526, 527, 530, 653, 662, 667, 679, 991, 991, 994, 997, 1146, 1147, 1152, 1152, 1153, 1154, 1188, 1200], "ζ = 1/4*": [16, 23, 32, 37, 42, 43, 46, 47, 49, 49, 52, 53, 55, 55, 56, 57, 58, 64, 64, 65, 67, 73, 78, 79, 80, 80, 81, 85, 87, 89, 90, 90, 96, 97, 99, 100, 101, 102, 102, 107, 108, 112, 113, 113, 114, 119, 125, 151, 356, 357, 358, 359, 360, 362, 363, 368, 507, 507, 508, 509, 517, 517, 518, 520, 524, 528, 529, 529, 655, 663, 664, 675, 991, 992, 994, 995, 1145, 1146, 1151, 1153, 1155, 1156, 1186, 1199], "ζ = 1/2": [28, 28, 38, 38, 48, 48, 48, 48, 51, 51, 52, 52, 53, 53, 55, 55, 65, 65, 68, 68, 73, 73, 74, 74, 79, 79, 85, 85, 90, 90, 92, 92, 99, 99, 100, 100, 102, 102, 104, 104, 110, 110, 111, 111, 120, 120, 131, 131, 356, 356, 358, 358, 362, 362, 368, 368, 507, 507, 508, 508, 517, 517, 519, 519, 528, 528, 529, 529, 659, 659, 667, 667, 992, 992, 993, 993, 1147, 1147, 1148, 1148, 1158, 1158, 1193, 1193]}, "(0, 0, ζ)": {"ζ = 0": [0, 0, 0, 32, 35, 39, 45, 47, 50, 51, 52, 52, 53, 54, 57, 57, 60, 61, 64, 68, 68, 73, 73, 74, 76, 79, 83, 86, 86, 87, 88, 91, 92, 94, 97, 98, 101, 104, 104, 105, 106, 106, 108, 110, 117, 124, 135, 159, 356, 357, 358, 358, 360, 360, 361, 366, 507, 508, 509, 509, 518, 518, 518, 520, 521, 526, 527, 528, 653, 662, 667, 679, 991, 991, 994, 997, 1146, 1152, 1152, 1152, 1153, 1154, 1188, 1193], "ζ = 1/4*": [12, 12, 24, 30, 32, 39, 43, 47, 51, 52, 52, 53, 53, 55, 57, 58, 60, 60, 64, 64, 67, 71, 73, 74, 77, 79, 82, 87, 87, 87, 89, 91, 93, 93, 96, 97, 102, 104, 104, 105, 106, 107, 109, 110, 114, 122, 140, 156, 356, 358, 358, 358, 360, 360, 361, 365, 507, 508, 509, 509, 518, 518, 519, 520, 521, 525, 528, 528, 654, 660, 670, 678, 991, 991, 995, 996, 1147, 1152, 1152, 1152, 1152, 1153, 1189, 1192], "ζ = 1/2": [23, 23, 23, 23, 40, 40, 45, 45, 50, 50, 52, 52, 54, 54, 56, 56, 61, 61, 61, 61, 67, 67, 73, 73, 79, 79, 85, 85, 89, 89, 91, 91, 93, 93, 94, 94, 104, 104, 105, 105, 108, 108, 108, 108, 117, 117, 149, 149, 357, 357, 358, 358, 360, 360, 362, 362, 507, 507, 509, 509, 518, 518, 520, 520, 522, 522, 528, 528, 657, 657, 674, 674, 991, 991, 995, 995, 1150, 1150, 1152, 1152, 1153, 1153, 1191, 1191]}}, "density_of_states": {"bin_width_cm-1": 100, "percent_of_modes": [42, 15, 0, 10, 0, 14, 5, 0, 0, 5, 0, 10]}, "mean_frequency_cm-1": 342, "mean_frequency_by_element_cm-1": {"Cs": 61, "P": 617, "O": 454, "F": 294}, "debye_temperature_of_the_mean_frequency_K": 656, "widest_gap_cm-1": 289, "branch_groups": [{"branches": 48, "range_cm-1": [0, 159], "kinetic_energy_percent": {"Cs": 50, "O": 30, "F": 12}}, {"branches": 8, "range_cm-1": [355, 369], "kinetic_energy_percent": {"O": 69, "F": 29}}, {"branches": 12, "range_cm-1": [505, 530], "kinetic_energy_percent": {"O": 64, "F": 18, "P": 18}}, {"branches": 4, "range_cm-1": [653, 702], "kinetic_energy_percent": {"P": 51, "F": 40}}, {"branches": 4, "range_cm-1": [991, 999], "kinetic_energy_percent": {"O": 92}}, {"branches": 8, "range_cm-1": [1145, 1200], "kinetic_energy_percent": {"O": 55, "P": 45}}], "zero_point_energy_meV_per_atom": 63.6, "vibrational_free_energy_meV_per_atom": {"50 K": 62, "100 K": 57, "200 K": 36, "298 K": 6, "600 K": -119, "1000 K": -340}, "vibrational_entropy_J_per_K_mol_atoms": {"50 K": 6.7, "100 K": 14.7, "200 K": 25.0, "298 K": 32.2, "600 K": 46.9, "1000 K": 58.8}, "isochoric_heat_capacity_J_per_K_mol_atoms": {"50 K": 9.5, "100 K": 13.2, "200 K": 16.8, "298 K": 19.1, "600 K": 22.6, "1000 K": 24.0}, "isochoric_specific_heat_at_298_K_J_per_g_K": 0.368, "mean_on_site_force_constant_N_per_m": {"Cs": 34, "P": 1024, "O": 330, "F": 154}, "rms_displacement_along_one_axis_at_298_K_Å": {"Cs": 0.15, "P": 0.124, "O": 0.175, "F": 0.207}, "rms_displacement_along_one_axis_at_0_K_Å": {"Cs": 0.049, "P": 0.05, "O": 0.077, "F": 0.083}, "rms_displacement_by_axis_at_298_K_Å": {"Cs": {"a": 0.15, "b": 0.154, "c": 0.145}, "P": {"a": 0.123, "b": 0.126, "c": 0.121}, "O": {"a": 0.205, "b": 0.158, "c": 0.158}, "F": {"a": 0.125, "b": 0.267, "c": 0.204}}}, "structure": {"cell": {"a": 8.353, "b": 6.374, "c": 11.019}, "sites": [["Cs", "4c", 0.0023, 0.25, 0.213], ["Cs", "4c", 0.3281, 0.25, 0.9167], ["P", "4c", 0.2523, 0.25, 0.5835], ["O", "4c", 0.2021, 0.25, 0.4516], ["O", "8d", 0.2156, 0.0499, 0.6514], ["F", "4c", 0.4498, 0.25, 0.5767]], "relaxed_in": "r²SCAN", "starting_structure": "a measured one from the Crystallography Open Database"}, "ground_state": {"method": "r²SCAN", "program": "dft", "energy_above_hull_meV_per_atom": 0, "magnetic_order": "none"}, "notes_on_the_results": {"notes": ["The zone's boundary is listed only where a wave doubles the cell. The softest mode there has 71% of its kinetic energy on Cs and 13% on O, and moves the atoms mostly along b. F moves furthest."]}, "run_times": {"this_property": ["r²SCAN single point (28 atoms, 32 k-points): 52 s on 4 vCPUs (AMD EPYC).", "r²SCAN single point, 109 runs: from 10 s (28 atoms, 32 k-points) to 41 s (56 atoms, 16 k-points) on 16 vCPUs, summing to 44 min.", "r²SCAN DFPT permittivity and Born charges with their ground state (28 atoms, 18 k-points, further k-points of its own for the field's response): 28 s on 16 vCPUs (AMD EPYC).", "phonopy, phonon spectrum and thermal properties from given force constants (28 atoms): 5 s on 4 vCPUs (AMD EPYC).", "phonopy, phonon density of states from given force constants (28 atoms): 3 s on 4 vCPUs (AMD EPYC).", "phonopy, phonon dispersion from given force constants (28 atoms): 3 s on 4 vCPUs (AMD EPYC).", "Together these used 12 vCPU-hours."]}}